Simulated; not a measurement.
{"material": "amorphous Hf₄₉Sc₂₄Ta₁₉Mg₈ oxide", "family": "amorphous high-κ oxides", "design": {"base": "Hf", "second": "Sc", "second_percent": 24, "third": "Ta", "third_percent": 19, "fourth": "Mg", "fourth_percent": 8, "nitrogen": 0}, "nominal_atomic_percent": {"Hf": 16.93, "Mg": 2.76, "O": 65.46, "Sc": 8.29, "Ta": 6.56}, "method": "One cell of this glass, which learned potentials quenched from the melt and DFT then relaxed. One cell's values scatter about the glass's. Springs kept the hot anions from pairing. So fast a quench leaves more disorder than a real glass has, and the composition may really crystallise or unmix. VASP then calculated the cells in r²SCAN+rVV10 at one k-point, without spin. A cell counts as relaxed if no force is over 0.15 eV/Å. A learned potential proposes how the ions follow a strain or a field, and directions in which it slides are pinned. That can leave one cell's modulus a fifth too high. The moduli are Voigt's averages, an upper bound. Neighbours are counted within 1.32 times the cation's usual distance to its three nearest anions, and their means are over the cations. The mean bond length averages each kind of bond's median. The formation energy is from the elements' crystals and molecules, whose runs had their own cutoff and k-meshes, with no correction. The electrons' responses are plain r²SCAN's. The spectrum is of independent electrons on a finer mesh, with the empty bands raised by HSE06's shift. Tauc's line is fitted where α is 30,000 to 200,000 per cm, and no gap is given where it ends well below the cells' lowest transitions. The index is at 633 nm, from ε∞ in a finite field, with that spectrum's dispersion.", "check_against_measurements": {"summary": "Against measurements on dense films and bulk glasses of oxides and oxynitrides, this method's mean error, and its root-mean-square error in a change, were: density 1% low and 5% (45 cases); Young's modulus 18% low and 21% (29 cases); index 1% high and 3% (34 cases); dielectric constant κ 3% low and 37% (76 cases); Tauc gap 13% low and 23% (31 cases, and 1 with no value). Over amorphous materials of all sorts, they were 1% high and 2% for 50 bond lengths, and 1% high and 13% for 53 coordination numbers. No formation energy or thermal conductivity was compared.", "properties": {"density": {"bar": "met", "least_change_taken_as_resolved": "12%"}, "Young's modulus": {"bar": "missed, with an error in a change of 21% (23% among films), against a bar of 11% and 64% for predicting no change", "least_change_taken_as_resolved": "26%"}, "refractive index": {"bar": "missed, with an error in a change of 4.1% among films, against a bar of 3.5% and 19% for predicting no change", "least_change_taken_as_resolved": "7%"}, "dielectric constant κ": {"bar": "missed, with an error in a change of 37% (45% among films), against a bar of 15% and 90% for predicting no change", "least_change_taken_as_resolved": "57%"}, "Tauc gap": {"bar": "missed, with an error in a change of 23%, against a bar of 9% and 39% for predicting no change", "least_change_taken_as_resolved": "26%"}, "mean bond length": {"bar": "missed, with an error in a change of 2.7% among films, against a bar of 2% and 22% for predicting no change", "least_change_taken_as_resolved": "4%"}, "mean coordination number": {"bar": "missed, with an error in a change of 13% (15% among films), against a bar of 10% and 69% for predicting no change", "least_change_taken_as_resolved": "17%"}}}, "atoms_in_the_cell": {"Hf": 17, "Mg": 3, "O": 65, "Sc": 7, "Ta": 7}, "density_g_per_cm3": 7.923, "mean_coordination": 6.147, "mean_bond_length_angstrom": 2.082, "formation_energy_ev_per_atom": -3.535, "failures": ["It gave no elastic constants. They came out unstable, which this method's noise can cause."], "structure_from_the_learned_potential": {"cubic_cell_side_angstrom": 10.661, "positions_angstrom": {"Hf": [[4.994, 10.467, 3.738], [10.1, 6.369, 6.976], [1.326, 2.589, 2.508], [4.227, 7.539, 4.808], [6.83, 9.883, 8.528], [9.88, 7.42, 4.092], [7.372, 8.071, 1.926], [10.187, 8.75, 9.97], [7.002, 1.758, 6.283], [2.102, 0.8, 5.453], [1.844, 0.406, 0.098], [10.19, 0.191, 2.506], [9.921, 3.251, 5.076], [4.737, 2.657, 1.608], [6.227, 3.729, 9.378], [9.657, 10.327, 6.721], [4.919, 7.295, 7.949]], "Mg": [[7.571, 6.654, 9.394], [1.912, 8.818, 2.752], [7.843, 1.877, 3.528]], "O": [[0.465, 7.487, 8.422], [0.955, 9.928, 6.292], [1.892, 4.887, 8.274], [2.012, 1.953, 9.034], [0.366, 1.533, 1.068], [8.237, 0.304, 2.262], [6.89, 2.878, 2.168], [5.817, 1.012, 7.869], [2.959, 5.865, 0.351], [9.92, 2.207, 3.339], [5.938, 5.621, 8.495], [8.007, 8.263, 3.808], [0.084, 9.769, 0.894], [7.515, 10.242, 6.614], [0.034, 4.426, 6.582], [3.448, 7.827, 6.582], [8.413, 6.188, 5.869], [10.215, 4.996, 3.894], [0.542, 1.881, 6.356], [5.728, 6.633, 5.99], [8.133, 2.567, 10.142], [5.625, 2.189, 10.515], [6.735, 10.224, 10.494], [2.835, 2.096, 1.297], [3.803, 1.437, 4.459], [5.257, 4.555, 0.761], [8.945, 1.355, 5.759], [0.515, 7.135, 0.286], [2.829, 9.678, 1.188], [7.587, 5.013, 10.485], [7.308, 3.385, 7.685], [5.481, 3.366, 5.844], [4.297, 3.827, 3.209], [3.668, 6.833, 2.931], [9.177, 5.55, 8.681], [1.35, 0.734, 3.518], [5.233, 0.738, 1.916], [4.99, 9.132, 8.738], [10.285, 2.908, 8.737], [3.25, 9.329, 4.171], [8.378, 8.011, 0.019], [3.372, 5.323, 5.24], [0.701, 6.811, 5.476], [6.408, 1.019, 4.544], [3.772, 0.448, 9.892], [5.645, 8.96, 4.981], [9.431, 4.186, 1.315], [5.68, 9.043, 2.292], [7.914, 3.477, 5.038], [9.132, 9.973, 8.642], [5.248, 7.529, 0.205], [6.387, 6.351, 2.331], [2.917, 2.547, 6.67], [1.51, 4.586, 2.221], [3.244, 0.102, 7.085], [9.062, 6.595, 2.22], [3.065, 7.396, 8.95], [7.048, 7.933, 7.939], [1.747, 3.291, 4.464], [1.217, 9.869, 9.257], [9.409, 8.42, 6.104], [0.936, 6.979, 2.877], [4.435, 3.289, 8.563], [0.471, 4.789, 10.46], [10.601, 9.197, 3.552]], "Sc": [[4.776, 9.664, 0.438], [1.577, 5.441, 4.207], [2.201, 9.057, 7.667], [7.502, 4.729, 1.824], [7.328, 8.146, 5.791], [6.88, 4.881, 6.345], [7.225, 1.254, 0.739]], "Ta": [[4.557, 6.242, 1.347], [3.942, 1.497, 8.326], [1.748, 6.235, 9.603], [1.208, 3.13, 7.741], [9.348, 4.042, 9.948], [0.064, 5.688, 1.616], [3.823, 3.481, 4.991]]}}, "structure_relaxed_by_dft": {"cubic_cell_side_angstrom": 10.629, "positions_angstrom": {"Hf": [[4.977, 10.448, 3.723], [10.069, 6.36, 6.955], [1.306, 2.595, 2.478], [4.221, 7.537, 4.806], [6.844, 9.838, 8.519], [9.825, 7.368, 4.088], [7.323, 8.048, 1.911], [10.162, 8.728, 9.947], [6.989, 1.756, 6.278], [2.109, 0.777, 5.399], [1.827, 0.42, 0.096], [10.141, 0.193, 2.506], [9.918, 3.251, 5.048], [4.718, 2.656, 1.617], [6.202, 3.709, 9.376], [9.654, 10.307, 6.703], [4.92, 7.258, 7.934]], "Mg": [[7.547, 6.606, 9.387], [1.873, 8.823, 2.772], [7.814, 1.879, 3.527]], "O": [[0.446, 7.45, 8.412], [0.985, 9.894, 6.289], [1.913, 4.867, 8.264], [2.022, 1.938, 9.0], [0.339, 1.55, 1.043], [8.182, 0.284, 2.284], [6.862, 2.883, 2.158], [5.835, 1.0, 7.878], [2.917, 5.885, 0.38], [9.884, 2.194, 3.32], [5.94, 5.595, 8.48], [7.956, 8.23, 3.791], [0.082, 9.756, 0.896], [7.515, 10.215, 6.595], [0.032, 4.403, 6.577], [3.446, 7.806, 6.574], [8.415, 6.182, 5.789], [10.203, 4.987, 3.842], [0.556, 1.86, 6.31], [5.727, 6.62, 5.968], [8.068, 2.536, 10.102], [5.566, 2.149, 10.475], [6.707, 10.141, 10.497], [2.824, 2.07, 1.294], [3.786, 1.47, 4.385], [5.147, 4.51, 0.685], [8.925, 1.365, 5.729], [0.529, 7.146, 0.299], [2.807, 9.653, 1.205], [7.563, 4.982, 10.513], [7.292, 3.373, 7.659], [5.485, 3.367, 5.799], [4.262, 3.895, 3.171], [3.606, 6.769, 2.973], [9.103, 5.498, 8.618], [1.336, 0.729, 3.486], [5.237, 0.725, 1.898], [4.986, 9.104, 8.692], [10.272, 2.878, 8.716], [3.218, 9.338, 4.191], [8.355, 7.979, 0.016], [3.367, 5.319, 5.261], [0.699, 6.761, 5.445], [6.374, 1.029, 4.537], [3.748, 0.4, 9.859], [5.627, 8.965, 4.987], [9.446, 4.12, 1.312], [5.606, 8.969, 2.306], [7.902, 3.488, 4.997], [9.104, 9.951, 8.62], [5.225, 7.464, 0.213], [6.36, 6.297, 2.327], [2.925, 2.554, 6.635], [1.521, 4.583, 2.185], [3.294, 0.124, 7.031], [9.001, 6.55, 2.206], [3.071, 7.411, 8.941], [7.051, 7.893, 7.921], [1.727, 3.31, 4.437], [1.202, 9.842, 9.22], [9.396, 8.392, 6.105], [0.914, 6.986, 2.859], [4.435, 3.29, 8.502], [0.438, 4.822, 10.397], [10.527, 9.176, 3.567]], "Sc": [[4.73, 9.596, 0.428], [1.63, 5.463, 4.149], [2.265, 9.073, 7.664], [7.578, 4.72, 1.906], [7.305, 8.149, 5.776], [6.886, 4.875, 6.328], [7.167, 1.223, 0.75]], "Ta": [[4.531, 6.183, 1.381], [3.952, 1.488, 8.316], [1.746, 6.242, 9.57], [1.227, 3.124, 7.699], [9.306, 4.003, 9.907], [0.069, 5.678, 1.603], [3.812, 3.485, 4.971]]}}, "run_times": ["melt and quench on the learned potential PET-MAD-S 1.6 (with VASP's single points, to correct its pressure), 6 runs (98 to 104 atoms): 3,811 to 5,250 s each on 4 vCPUs (Intel Xeon).", "r²SCAN+rVV10 relaxation in VASP, 6 runs (98 to 104 atoms): 355 to 13,404 s each on 16 vCPUs (AMD EPYC, Intel Xeon).", "r²SCAN response to a field in VASP, 4 runs (98 to 104 atoms): 1,681 to 2,624 s each on 16 vCPUs (AMD EPYC).", "r²SCAN+rVV10 force constants in VASP, 4 runs (98 to 104 atoms): 733 to 1,282 s each on 16 vCPUs (AMD EPYC, Intel Xeon).", "r²SCAN+rVV10 elastic constants in VASP, 5 runs (98 to 104 atoms): 1,043 to 1,859 s each on 16 vCPUs (AMD EPYC, Intel Xeon).", "HSE06 levels in VASP, 4 runs (98 to 104 atoms): 241 to 282 s each on 16 vCPUs (AMD EPYC, Intel Xeon).", "r²SCAN optical spectrum in VASP, 4 runs (98 to 104 atoms): 814 to 1,038 s each on 16 vCPUs (AMD EPYC).", "r²SCAN+rVV10 elastic constants in VASP, with no result: 1,773 s on 16 vCPUs (AMD EPYC)."]}